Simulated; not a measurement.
{"material": "amorphous SiO₂/largely crystalline HfO₂ with an oxide layer of 75% Ag and 25% B", "family": "dipole layers between amorphous silica and largely crystalline hafnia", "design": {"dopant": "B", "codopant": "Ag", "share": 75}, "added_cations_1e14_per_cm2": {"Ag": 5.44, "B": 1.81}, "method": "Learned potentials made this structure. NEP89 quenched the two films, and PET-MAD relaxed them, and then, with every mass set to 25 u, melted the middle of the stack at 5000 K, held it at 3200 K for 4.5 ps, cooled it to 1400 K in 9 ps and then to 100 K, and relaxed it. r²SCAN at 500 eV (PAW, Γ point, dipole correction) then relaxed it for up to 12 steps, towards 0.12 eV/Å. Atoms tagged 0 stayed where the potentials put them, and those tagged 2 moved as one body. The undoped stacks' and crystalline oxides' values were calculated beforehand in the DFT code, with the same PAW files. A threshold shift is the vacuum step of a blank, which is the same stack with a layer of HfO₂, less this stack's.", "check_against_measurements": "This method missed its check: for six elements, differences between mean shifts were 0.32 V off, where 0.25 was allowed and predicting no change gives 0.44. That supports a large change's direction, and not its size. The other quantities are unchecked. No measured shift was compared for Ag. No measured shift was compared for B.", "limits": "There is no silicon channel, gate metal or fixed charge, and the layer was put at the interface by hand. The potentials have no explicit long-range electrostatics. PET-MAD's energies favour large dipoles more than r²SCAN's do, so it probably exaggerates differences between layers. The slab's free faces can set its gap. The melt's height is fixed by an assumed volume for each oxide, which the added thickness mostly repeats.", "note": "This is one small glass. Its step scatters from glass to glass by 0.6 to 1.2 V, depending on the layer, so only the mean of many is a prediction. A state's shares are as the DFT code divides it among the atoms, and another division would give other shares.", "zero_of_the_shifts": "The blank only adds HfO₂ to HfO₂, which should shift nothing, yet its vacuum step lies 0.26 ± 0.05 V from that of the stack with no layer, for an unknown cause. So the zero of these shifts is unsure by about that much, and those from the blank were mostly more negative than the measured ones.", "threshold_shift_of_all_cells_V": {"mean": -0.777, "standard_error": 0.094, "cells": 124, "mean_from_the_stack_with_no_layer": -0.51}, "r2SCAN": {"vacuum_step_hafnia_less_silica_eV": 0.49, "slab_gap_eV": 2.605, "highest_filled_state_shares": {"O": 0.5, "Si": 0.0, "Hf": 0.03, "Ag": 0.47, "B": 0.0}, "lowest_empty_state_shares": {"O": 0.5, "Si": 0.07, "Hf": 0.05, "Ag": 0.37, "B": 0.01}, "threshold_shift_V": -1.374, "largest_force_left_eV_per_angstrom": 0.06, "dopants": {"Ag": {"effective_coordination_number": 2.79, "oxygen_bond_angstrom": 2.256, "share_of_its_oxygens_on_Si": 0.0, "share_of_its_oxygens_on_Hf": 0.93}, "B": {"effective_coordination_number": 2.96, "oxygen_bond_angstrom": 1.375, "share_of_its_oxygens_on_Si": 0.0, "share_of_its_oxygens_on_Hf": 0.83}}, "Si_O_Si_bridges": 48, "oxygens_on_one_Si": 0, "O_O_bonds": 0}, "structure_from_the_learned_potentials": {"cell_angstrom": [10.5, 10.5, 29.0], "elements": "O Si O O O O Si O O O Si O O Si O O Si Si Si O O Si O O O Si Si O Si O O O Si O O Si Si O O Si O Si O Si O O O O Si Si O O Si O O Si O O Si O O O O O O O Si O O O Si O O O Hf O O O O O Hf O O Hf O O Hf O O O Hf O O O Hf O O O Hf O Hf O O O O O O O O O O O Hf O O Hf Hf Hf O O Hf O O Hf Hf Hf Hf Hf Hf Hf O O O Hf Hf Hf O O O O O O Hf O O Ag Ag O Ag B Ag Ag O Ag O O B O", "tags": "01001000101100110111010010110011010010011000100000010010000101110110111111221222111211221221211221211122211212222211212222212122211111112111121211111111111111", "positions_angstrom": [[7.891, 5.193, 6.57], [9.339, 1.784, 10.642], [6.822, 0.282, 8.3], [1.609, 0.13, 8.251], [1.858, 1.559, 10.541], [0.536, 1.276, 6.129], [8.693, 3.921, 7.235], [8.406, 7.182, 8.272], [3.495, 8.942, 12.241], [0.491, 7.145, 8.164], [8.82, 4.678, 10.344], [7.814, 1.709, 10.122], [2.058, 3.404, 5.621], [9.74, 7.282, 9.21], [9.678, 6.09, 10.363], [7.077, 8.921, 10.161], [4.563, 2.6, 8.509], [2.343, 7.942, 11.675], [3.27, 5.068, 11.727], [7.301, 4.987, 10.861], [5.439, 8.671, 8.004], [9.96, 9.337, 11.443], [3.94, 5.146, 5.482], [1.858, 6.798, 5.891], [2.47, 6.4, 12.38], [4.308, 0.776, 6.18], [6.028, 5.951, 11.2], [0.892, 8.673, 11.957], [6.03, 9.64, 9.154], [7.02, 7.79, 6.097], [5.993, 9.715, 12.404], [3.925, 1.048, 12.134], [7.302, 1.797, 8.566], [9.853, 8.732, 9.933], [4.41, 7.724, 5.736], [0.564, 7.515, 6.568], [7.098, 8.688, 11.771], [9.622, 7.086, 5.94], [4.414, 2.258, 5.432], [3.17, 2.197, 11.261], [9.823, 0.49, 11.545], [1.221, 1.483, 9.053], [6.127, 2.892, 8.607], [3.434, 6.524, 6.218], [4.869, 5.182, 12.062], [3.928, 3.719, 7.554], [5.436, 10.142, 5.823], [4.317, 1.161, 7.772], [8.194, 6.815, 6.691], [3.628, 3.622, 5.966], [8.135, 2.38, 7.282], [6.716, 5.842, 15.348], [0.884, 2.815, 6.55], [3.536, 6.479, 7.828], [10.137, 1.554, 9.264], [1.424, 10.497, 6.629], [8.848, 4.271, 8.795], [2.868, 0.084, 5.892], [5.616, 8.594, 6.387], [9.467, 3.371, 11.163], [0.703, 9.109, 6.31], [6.61, 7.174, 12.094], [3.037, 5.202, 10.124], [4.803, 10.122, 10.123], [10.112, 3.799, 6.461], [4.091, 2.645, 10.032], [3.651, 6.533, 9.41], [1.507, 2.741, 8.066], [5.226, 6.561, 9.904], [8.084, 3.198, 16.855], [4.546, 10.086, 11.738], [2.753, 7.728, 10.103], [5.155, 6.091, 17.542], [6.686, 8.279, 19.096], [10.084, 0.701, 22.039], [8.336, 10.085, 21.752], [2.198, 7.411, 15.734], [6.584, 9.763, 23.564], [8.335, 7.362, 21.56], [8.331, 2.112, 21.553], [1.456, 5.394, 19.307], [6.634, 10.312, 16.885], [6.281, 0.883, 19.904], [4.833, 8.616, 23.141], [9.43, 8.597, 18.905], [6.646, 5.942, 19.979], [1.332, 8.618, 23.145], [1.332, 4.839, 21.754], [2.964, 0.937, 19.95], [4.833, 10.086, 21.749], [8.332, 3.363, 23.139], [1.326, 5.107, 17.348], [8.334, 4.837, 21.752], [3.258, 5.99, 19.961], [8.354, 6.963, 19.337], [3.084, 2.07, 23.508], [3.088, 7.322, 23.517], [3.587, 2.163, 14.847], [6.583, 5.95, 22.043], [1.436, 10.071, 17.976], [4.934, 0.946, 15.858], [2.801, 3.55, 12.124], [4.831, 4.838, 21.753], [6.58, 7.322, 23.512], [6.582, 2.071, 23.506], [3.886, 9.759, 15.883], [5.292, 3.304, 15.878], [4.829, 7.363, 21.557], [4.587, 1.157, 17.829], [4.831, 2.112, 21.552], [10.08, 2.069, 23.511], [1.332, 10.087, 21.752], [3.083, 0.701, 22.037], [1.33, 7.365, 21.562], [8.446, 5.584, 17.815], [5.8, 9.996, 18.639], [8.334, 8.615, 23.143], [4.496, 2.399, 19.454], [3.082, 9.764, 23.565], [1.33, 2.114, 21.555], [4.832, 3.363, 23.138], [10.085, 9.762, 23.568], [10.08, 7.32, 23.521], [0.65, 9.058, 19.559], [10.082, 5.953, 22.046], [1.232, 1.942, 19.286], [1.331, 3.365, 23.14], [6.585, 0.7, 22.037], [3.082, 5.953, 22.045], [6.556, 4.594, 17.022], [10.406, 0.546, 19.94], [0.073, 3.713, 19.21], [4.173, 8.711, 18.577], [9.837, 3.955, 17.24], [4.99, 6.897, 19.305], [2.676, 8.736, 17.193], [6.582, 4.511, 23.566], [8.436, 9.688, 15.415], [2.731, 3.442, 19.228], [10.16, 6.166, 19.971], [6.577, 0.65, 14.76], [10.082, 4.51, 23.568], [1.742, 5.532, 15.508], [3.081, 4.511, 23.568], [1.638, 7.54, 18.597], [7.704, 7.702, 15.471], [4.882, 7.313, 15.517], [8.641, 8.827, 12.271], [8.555, 5.159, 14.579], [4.096, 3.413, 15.233], [7.884, 3.073, 19.572], [9.815, 0.256, 16.684], [10.493, 4.574, 15.263], [1.751, 1.911, 15.83], [3.376, 4.554, 15.035], [5.819, 3.63, 18.677], [7.296, 10.383, 15.623], [0.343, 2.105, 17.332]]}, "structure_after_r2SCAN": {"cell_angstrom": [10.5, 10.5, 29.0], "elements": "O Si O O O O Si O O O Si O O Si O O Si Si Si O O Si O O O Si Si O Si O O O Si O O Si Si O O Si O Si O Si O O O O Si Si O O Si O O Si O O Si O O O O O O O Si O O O Si O O O Hf O O O O O Hf O O Hf O O Hf O O O Hf O O O Hf O O O Hf O Hf O O O O O O O O O O O Hf O O Hf Hf Hf O O Hf O O Hf Hf Hf Hf Hf Hf Hf O O O Hf Hf Hf O O O O O O Hf O O Ag Ag O Ag B Ag Ag O Ag O O B O", "tags": "01001000101100110111010010110011010010011000100000010010000101110110111111221222111211221221211221211122211212222211212222212122211111112111121211111111111111", "positions_angstrom": [[7.891, 5.193, 6.57], [9.339, 1.785, 10.652], [6.822, 0.282, 8.3], [1.609, 0.13, 8.251], [1.876, 1.558, 10.533], [0.536, 1.276, 6.129], [8.693, 3.921, 7.235], [8.406, 7.182, 8.272], [3.508, 9.009, 12.214], [0.491, 7.145, 8.164], [8.837, 4.677, 10.346], [7.819, 1.714, 10.113], [2.058, 3.404, 5.621], [9.74, 7.282, 9.21], [9.698, 6.089, 10.353], [7.084, 8.926, 10.148], [4.563, 2.6, 8.509], [2.379, 7.998, 11.66], [3.281, 5.08, 11.728], [7.317, 5.002, 10.828], [5.439, 8.671, 8.004], [9.97, 9.337, 11.441], [3.94, 5.146, 5.482], [1.858, 6.798, 5.891], [2.574, 6.475, 12.427], [4.308, 0.776, 6.18], [6.035, 5.942, 11.154], [0.905, 8.668, 11.95], [6.03, 9.64, 9.154], [7.02, 7.79, 6.097], [6.024, 9.743, 12.41], [3.954, 1.099, 12.127], [7.302, 1.797, 8.566], [9.864, 8.73, 9.928], [4.41, 7.724, 5.736], [0.564, 7.515, 6.568], [7.098, 8.689, 11.757], [9.622, 7.086, 5.94], [4.414, 2.258, 5.432], [3.169, 2.227, 11.26], [9.83, 0.479, 11.526], [1.221, 1.483, 9.053], [6.127, 2.892, 8.607], [3.434, 6.524, 6.218], [4.889, 5.132, 11.977], [3.928, 3.719, 7.554], [5.436, 10.142, 5.823], [4.317, 1.161, 7.772], [8.194, 6.815, 6.691], [3.628, 3.622, 5.966], [8.135, 2.38, 7.282], [7.61, 6.673, 14.878], [0.884, 2.815, 6.55], [3.536, 6.479, 7.828], [10.138, 1.557, 9.266], [1.424, 10.497, 6.629], [8.848, 4.271, 8.795], [2.868, 0.084, 5.892], [5.616, 8.594, 6.387], [9.483, 3.371, 11.148], [0.703, 9.109, 6.31], [6.556, 7.192, 12.037], [2.981, 5.249, 10.142], [4.825, 10.148, 10.131], [10.112, 3.799, 6.461], [4.079, 2.68, 10.022], [3.645, 6.542, 9.408], [1.507, 2.741, 8.066], [5.227, 6.534, 9.852], [8.997, 4.044, 16.386], [4.578, 10.14, 11.752], [2.776, 7.76, 10.094], [6.056, 6.937, 17.067], [7.652, 9.151, 18.511], [11.015, 1.589, 21.54], [9.267, 10.973, 21.254], [3.105, 8.246, 15.239], [7.515, 10.651, 23.065], [9.266, 8.249, 21.061], [9.262, 3.0, 21.054], [2.394, 6.238, 18.821], [7.659, 11.298, 16.346], [7.199, 1.721, 19.4], [5.764, 9.504, 22.642], [10.396, 9.459, 18.394], [7.57, 6.843, 19.48], [2.263, 9.505, 22.646], [2.263, 5.727, 21.256], [3.89, 1.799, 19.448], [5.764, 10.974, 21.251], [9.264, 4.251, 22.64], [2.171, 6.005, 16.867], [9.265, 5.724, 21.254], [4.194, 6.864, 19.46], [9.292, 7.835, 18.842], [4.015, 2.958, 23.01], [4.019, 8.21, 23.018], [4.528, 2.988, 14.349], [7.514, 6.838, 21.545], [2.372, 10.936, 17.471], [5.903, 1.78, 15.331], [2.758, 3.58, 12.103], [5.762, 5.726, 21.255], [7.511, 8.21, 23.013], [7.513, 2.959, 23.008], [4.823, 10.623, 15.376], [6.245, 4.131, 15.376], [5.76, 8.251, 21.058], [5.541, 2.007, 17.303], [5.762, 3.0, 21.054], [11.01, 2.957, 23.013], [2.264, 10.975, 21.253], [4.014, 1.589, 21.539], [2.261, 8.253, 21.064], [9.356, 6.447, 17.323], [6.777, 10.88, 18.081], [9.266, 9.503, 22.644], [5.41, 3.237, 18.948], [4.013, 10.651, 23.066], [2.26, 3.002, 21.056], [5.763, 4.251, 22.64], [11.016, 10.65, 23.069], [11.011, 8.208, 23.022], [1.6, 9.914, 19.088], [11.014, 6.841, 21.548], [2.153, 2.807, 18.782], [2.262, 4.253, 22.642], [7.516, 1.588, 21.538], [4.013, 6.841, 21.547], [7.48, 5.442, 16.569], [11.347, 1.401, 19.438], [0.996, 4.563, 18.74], [5.135, 9.603, 18.05], [10.761, 4.781, 16.772], [5.916, 7.79, 18.806], [3.604, 9.593, 16.7], [7.513, 5.399, 23.068], [9.397, 10.494, 14.883], [3.658, 4.302, 18.7], [11.099, 7.04, 19.466], [7.478, 1.332, 14.126], [11.013, 5.398, 23.07], [2.608, 6.37, 15.016], [4.012, 5.399, 23.07], [2.607, 8.421, 18.109], [8.606, 8.532, 15.129], [5.745, 8.087, 15.025], [8.646, 8.8, 12.244], [9.468, 6.016, 14.141], [5.018, 4.223, 14.796], [8.8, 3.934, 19.073], [10.818, 0.925, 16.259], [11.378, 5.376, 14.79], [2.67, 2.69, 15.326], [4.238, 5.34, 14.703], [6.724, 4.492, 18.2], [8.256, 11.198, 15.049], [1.274, 2.956, 16.837]]}, "run_times": ["melt and quench of 2 cells with the learned potential PET-MAD, 64 runs (158 atoms): 3,214 to 6,331 s each on 4 vCPUs (AMD EPYC, Intel Xeon).", "r²SCAN relaxation, 126 runs (158 atoms): 135 to 856 s each on 16 vCPUs (AMD EPYC, Intel Xeon).", "HSE06 single point, 4 runs (158 atoms): 378 to 540 s each on 16 vCPUs (AMD EPYC)."]}